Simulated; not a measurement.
{"formula": "SrCaYRuO6", "space_group": "Pc", "property": "surface energy and band edges", "of": {"face": "(0 1 0)", "termination": "O, with O at 0.20 Å and Sr at 1.04 Å beneath it as cut"}, "method": {"name": "r²SCAN on a slab, with HSE06 for the band edges that are marked so", "program": "dft", "known_error": "Magnets with a gap are untested, and on ten faces of other crystals ionisation energies were on average 0.8 eV too low in r²SCAN and 0.4 eV off in HSE06, and up to 1.7 and 1.1 too low."}, "notes": ["The slab was started in the crystal's magnetic order, and no other was tried at the face.", "The band edges are the crystal's own, and leave out the face's states in the gap.", "The moments are sizes, for each element's outermost atoms, however deep those lie. Each is within a sphere whose radius is about 0.4 of its atom's shortest bond, so a change in that bond at the face changes the value by that alone.", "The cut breaks 13.2 Sr–O (2.61 to 2.74 Å), 4.4 Ru–O (1.97 Å) and 4.4 Y–O (2.22 Å) bonds per nm², for the two new faces together.", "The slab's atoms weren't shaken in DFT, so any distortion that orders the orbitals at the face may have been missed. In our tests with a U on six faces whose ions have a choice of orbitals, shaking lowered two surface energies, by 12 and 23%.", "The slab is bare and stoichiometric. A learned potential (PET-OMat) chose its cut and starting positions, from which r²SCAN relaxed it, with its middle held. A reconstruction may have been missed.", "The remaining notes are on the crystal's structure and ground state.", "r²SCAN can choose the wrong magnetic order, or give one to a crystal that really has none."], "caution": "The crystal's structure or ground state is in some doubt; see the notes after the results.", "values": {"surface_energy_J_per_m2": 1.32, "ionisation_energy_eV": 5.39, "electron_affinity_eV": 3.88, "ionisation_energy_hse06_eV": 6.37, "electron_affinity_hse06_eV": 3.56, "gap_at_face_eV": 1.3, "filled_surface_states_above_valence_top_eV": 0.21, "tensile_surface_stress_averaged_over_directions_N_per_m": 0.5, "outer_atoms_move_out_from_slab_middle_A": {"O": -0.34}, "moment_within_spheres_of_topmost_atoms_μB": {"Ru": 1.37}, "their_moment_within_spheres_in_the_crystal_μB": {"Ru": 1.6}}, "structure": {"cell": {"a": 5.656, "b": 5.798, "c": 9.804, "beta": 124.66}, "sites": [["Sr", "2a", 0, 0.21, 0], ["Ca", "2a", 0.4732, 0.3051, 0.5002], ["Y", "2a", 0.7402, 0.2457, 0.2508], ["Ru", "2a", 0.2392, 0.251, 0.7491], ["O", "2a", 0.014, 0.4519, 0.7938], ["O", "2a", 0.1139, 0.031, 0.3035], ["O", "2a", 0.3864, 0.4794, 0.1994], ["O", "2a", 0.4707, 0.0652, 0.6989], ["O", "2a", 0.5531, 0.2866, 0.9822], ["O", "2a", 0.9033, 0.2246, 0.5179]], "relaxed_in": "r²SCAN", "starting_structure": "a calculated one from the Materials Project", "slab": {"atoms": 120, "thickness_A": 17.4, "surface_cell": {"a": 9.8, "b": 9.9, "gamma": 109.9}}}, "ground_state": {"method": "r²SCAN", "program": "dft", "energy_above_hull_meV_per_atom": 17, "magnetic_order": "antiferromagnetic"}, "notes_on_the_results": {"notes": ["Another cut of this face gives 1.31 J/m².", "The remaining notes are on the crystal's structure and ground state.", "In rougher runs, whose k-points may differ, another magnetic order lies only 0.8 meV per Ru above the one that is given, and has a gap in r²SCAN that is about 0.3 eV narrower.", "Without a U, the gap in r²SCAN of a compound with moments on an open d shell can be several times too narrow.", "The ground state leaves out spin–orbit coupling, which is strong on Ru, and can change or remove the moments, and with them the order and any gap."]}, "run_times": {"this_property": ["The learned potential PET-OMat, first guess at the structure, which DFT may not use (40 atoms): 12 s on 4 vCPUs (Intel Xeon).", "The learned potential PET-OMat, screening and relaxations of candidate slabs, 8 runs: from 11 s (at most 96 atoms) to 9.5 min (at most 200 atoms, 9 faces) on 16 vCPUs, summing to 28 min.", "r²SCAN single point, 20 runs (spin-polarised): from 25 s (40 atoms, 3×3×3 k-mesh) to 17 min (200 atoms, 6 k-points, cell with vacuum) on 16 vCPUs, summing to 79 min.", "r²SCAN single point, 2 runs (200 atoms, 30 k-points, spin-polarised, cell with vacuum): 12 to 23 min each on 32 vCPUs.", "r²SCAN relaxation in a fixed cell (80 atoms, 4 k-points, spin-polarised, cell with vacuum, 7 steps): 78 s on 16 vCPUs (AMD EPYC).", "r²SCAN single point (80 atoms, 9 k-points, spin-polarised, cell with vacuum): 2.4 min on 16 vCPUs (Intel Xeon).", "r²SCAN single point, 2 runs (40 atoms, 45 k-points, spin-polarised): 98 s to 2.2 min each on 4 vCPUs (Intel Xeon 6975P-C).", "r²SCAN relaxation in a fixed cell, 5 runs (spin-polarised, cell with vacuum): from 1.9 min (80 atoms, 4 k-points, 7 steps) to 14 min (200 atoms, 6 k-points, 7 steps) on 16 vCPUs (AMD EPYC), summing to 27 min.", "r²SCAN single point with band energies, 4 runs (spin-polarised): from 13 s (40 atoms, 16 k-points, bands at 1 k-point) to 20 min (200 atoms, 9 k-points, bands at 14 k-points, cell with vacuum) on 16 vCPUs (AMD EPYC), summing to 31 min.", "HSE06 single point with band energies (40 atoms, 16 k-points, bands at 4 k-points, spin-polarised): 77 s on 32 vCPUs (AMD EPYC).", "HSE06 single point, 3 runs (4 k-points, spin-polarised, cell with vacuum): from 5.1 min (80 atoms) to 13 min (120 atoms) on 16 vCPUs (AMD EPYC), summing to 24 min.", "Together these used 70 vCPU-hours.", "These runs were for 9 cuts of its faces together."]}}